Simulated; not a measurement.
{"formula": "FePd9Ag2", "space_group": "P4/mmm", "property": "orbital make-up of the electronic states", "method": {"name": "r²SCAN, with Löwdin's projections of the states", "program": "our DFT code", "known_error": "In our tests on 61 crystals, our DFT code and VASP agreed within 0.05 eV on a centre and 1 point on a share nine times in ten, but another choice of orbitals often changes a share by 10 to 60% of itself, and typically moves a centre by 0.1 eV, or by 0.3 for an early metal's d and 0.7 for a metal's p."}, "notes": ["Our DFT code projects the states on free atoms' orbitals, made orthogonal by Löwdin's method, and our own script averages over energy, so counts and shares are approximate.", "A shell's centre is the mean energy of the middle 80% of its filled states, over all its element's atoms, and its marks are the means around their 10% and 90% points. Its count includes its share of the bonds, so a formally empty shell has one too.", "Energies are from the Fermi level, and states are counted down to −12 eV. A shell may have gaps between its marks, so its centre is a mean and needn't be a level. Weight in a distant band can pull a mark far out, and the centre too.", "Densities of states are of both spins, and are converged to about 5%, except beside narrow peaks and in dips. Those at the Fermi level are averaged over about 0.1 eV, so beside a steep edge they take in its tail.", "The rest of the states lies in shells that aren't named, such as most elements' outer s, or in no orbital, as between the atoms. Most metals' empty p shells aren't projected on, so their neighbours' counts and shares take in part of that weight.", "The remaining notes are on the crystal's structure and ground state.", "r²SCAN puts the magnetic metals Cr, Fe and Co too low in energy beside many of their compounds, so one that has been made can seem unstable, most of all where that element is among its competing phases.", "r²SCAN can give a metal moments that are too large, or that the real one lacks, and can choose the wrong order."], "structure": {"cell": {"a": 3.938, "c": 11.683}, "sites": [["Fe", "1a", 0, 0, 0], ["Pd", "1c", 0.5, 0.5, 0], ["Pd", "2e", 0, 0.5, 0.5], ["Pd", "2h", 0.5, 0.5, 0.3284], ["Pd", "4i", 0, 0.5, 0.1572], ["Ag", "2g", 0, 0, 0.33]], "relaxed_in": "r²SCAN", "starting_structure": "a calculated one from the Alexandria database"}, "values": {"filled_shells": {"Fe 3d": {"electrons_per_atom": 6.3, "centre_eV": -4.12, "lower_mark_eV": -5.5, "upper_mark_eV": -1.4}, "Pd 4d": {"electrons_per_atom": 9.3, "centre_eV": -2.52, "lower_mark_eV": -4.8, "upper_mark_eV": -0.7}, "Ag 4d": {"electrons_per_atom": 9.8, "centre_eV": -4.33, "lower_mark_eV": -5.3, "upper_mark_eV": -2.0}}, "states_at_the_fermi_level_per_eV_per_atom": 0.84, "mean_states_per_eV_per_atom_in_ranges_from_the_fermi_level": {"−1.5 to 0 eV": 1.57, "−0.3 to 0 eV": 0.91, "0 to 0.3 eV": 0.7, "0 to 1.5 eV": 0.53}, "shares_at_the_fermi_level_percent": {"Pd 4d": 79, "Fe 3d": 6, "Ag 4d": 2, "the rest": 13}, "states_at_the_fermi_level_per_eV_per_atom_of_its_element": {"Fe 3d": 0.61, "Pd 4d": 0.88, "Ag 4d": 0.089}}, "ground_state": {"method": "r²SCAN", "program": "our DFT code", "energy_above_hull_meV_per_atom": 24, "magnetic_order": "ferromagnetic"}, "notes_on_the_results": {"notes": ["Within 1.5 eV of the Fermi level the density of states, per eV and atom and averaged over about 0.1 eV, is highest (2.28) at −1.30 eV. Within 1.5 eV of the Fermi level it is lowest (0.28) at the upper end of that range."]}, "run_times": {"this_property": ["Our DFT code, r²SCAN single point with density of states (12 atoms, 243 k-points, 1,734-point k-mesh for the density of states, spin-polarised): 30 s on 16 vCPUs (AMD EPYC)."]}}